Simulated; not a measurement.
{"formula": "K2CeAcTe4", "space_group": "P2/m", "property": "electric field gradients and quadrupole couplings", "method": {"name": "r²SCAN+rVV10", "program": "dft", "known_error": "In our tests on 74 crystals, none a known magnet or with a U, 83 quadrupole couplings lay typically 10% from the measured ones, but small ones can be far off, and in four salts with nearly degenerate d orbitals Fe's Mössbauer splittings were mostly 1.6 to 3 times too large."}, "notes": ["The gradients are for atoms at rest. Vzz is the tensor's principal value of largest size. A coupling is the size of eQVzz/h, for the isotope's tabulated quadrupole moment Q (Stone, IAEA, INDC(NDS)-0833, 2021). A site's number counts its element's sites in the structure's order.", "Spin–orbit coupling is left out, which can move the gradients at and beside Ce and Te. In our tests it moved some heavy elements' by next to nothing, and Bi's in Bi₂Se₃ by over half.", "We haven't compared a gradient at Ac with measurement, so the known error doesn't cover it.", "The gradients are those of the magnetic state, whose order, uneven filling of the orbitals or slight distortion can give a site a gradient or an asymmetry that the structure's symmetry forbids. Where it makes a site's atoms differ, the largest is given. An NQR line leaves out the hyperfine field of that order, which would split it.", "The remaining notes are on the crystal's structure and ground state.", "r²SCAN leaves the 4f electron of trivalent Ce at the Fermi level, which can make an insulator a metal. A partly filled 4f shell has several states in r²SCAN, and a calculation can end in one that is up to 0.1 eV per atom above the lowest.", "r²SCAN+rVV10 can choose the wrong magnetic order, or give one to a crystal that really has none."], "caution": "The crystal's structure or ground state is in some doubt; see the notes after the results.", "values": {"sites": {"K1": {"Vzz_1e21_V_per_m2": -0.57, "asymmetry": 0.29, "Vzz_axis": "at 47° to its shortest bond (to Te)", "isotope": "39K", "quadrupole_coupling_size_MHz": 0.838, "highest_NQR_line_MHz": 0.425}, "K2": {"Vzz_1e21_V_per_m2": -0.46, "asymmetry": 0.31, "Vzz_axis": "at 48° to its shortest bond (to Te)", "isotope": "39K", "quadrupole_coupling_size_MHz": 0.678, "highest_NQR_line_MHz": 0.344}, "Ce": {"Vzz_1e21_V_per_m2": null}, "Ac": {"Vzz_1e21_V_per_m2": 5.24, "asymmetry": 0.46}, "Te1": {"Vzz_1e21_V_per_m2": -2.64, "asymmetry": 0.38}, "Te2": {"Vzz_1e21_V_per_m2": 2.56, "asymmetry": 0.62}}}, "structure": {"cell": {"a": 8.201, "b": 4.734, "c": 8.538, "beta": 108.67}, "sites": [["K", "1a", 0, 0, 0], ["K", "1e", 0.5, 0.5, 0], ["Ce", "1f", 0, 0.5, 0.5], ["Ac", "1g", 0.5, 0, 0.5], ["Te", "2m", 0.2317, 0, 0.7203], ["Te", "2n", 0.2494, 0.5, 0.2743]], "relaxed_in": "r²SCAN+rVV10", "starting_structure": "a calculated one from the Alexandria database"}, "ground_state": {"method": "r²SCAN+rVV10", "program": "dft", "energy_above_hull_meV_per_atom": 4, "magnetic_order": "antiferromagnetic"}, "notes_on_the_results": {"notes": ["In 10²¹ V/m², Vzz comes out as +1.35 (asymmetry 0.15) at Ce. That isn't given as a value, since the f shell may be partly filled, and this calculation can't be relied on for which of its orbitals are filled.", "The remaining notes are on the crystal's structure and ground state.", "Beside the open 4f shell of trivalent Ce, the gap in r²SCAN+rVV10 usually opens at the 4f levels, and one of this size was typically a third of HSE06's in our tests."]}, "run_times": {"this_property": ["r²SCAN+rVV10 single point with electric field gradients (16 atoms, 60 k-points, spin-polarised): 55 s on 16 vCPUs (Intel Xeon)."]}}